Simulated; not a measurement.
{"formula": "La5Zn4Ga", "space_group": "P4/mmm", "property": "Bader charges", "method": {"name": "r²SCAN, with Bader's analysis of the density", "program": "our DFT code", "known_error": "In our tests on over 100 crystals, our DFT code's and VASP's mean charges of an element differed by 0.01 e in the median, and by about 0.3 e at most, in perchlorates, where our DFT code's match a calculation with all the electrons."}, "notes": ["Sites are numbered by element in the order of the structure's list, and are given only where an element's atoms differ by 0.05 e or more.", "A Bader charge is not an oxidation state: in a salt it's usually smaller, and in an alloy it also counts how the atoms share the space.", "Our own script averages the atoms' charges, and gives any maximum of the density on a bond between two like atoms of a non-metal or metalloid to those atoms.", "Electrons between the atoms, as in an electride, count as an atom's unless the density has a maximum there."], "caution": "The crystal's structure or ground state is in some doubt; see the notes after the results.", "values": {"mean_charges_e": {"La": 1.13, "Zn": -1.09, "Ga": -1.27}, "charges_of_unlike_sites_e": {"La1": 1.1, "La2": 1.11, "La3": 1.16}, "mean_basin_volumes_Å3": {"La": 25.6, "Zn": 27.1, "Ga": 29.2}}, "structure": {"cell": {"a": 3.751, "c": 18.878}, "sites": [["La", "1a", 0, 0, 0], ["La", "2g", 0, 0, 0.199], ["La", "2g", 0, 0, 0.3999], ["Zn", "2h", 0.5, 0.5, 0.1003], ["Zn", "2h", 0.5, 0.5, 0.2976], ["Ga", "1d", 0.5, 0.5, 0.5]], "relaxed_in": "r²SCAN", "starting_structure": "a calculated one from the Alexandria database"}, "ground_state": {"method": "r²SCAN", "program": "our DFT code", "energy_above_hull_meV_per_atom": 19, "magnetic_order": "ferromagnetic", "kind_of_order_is_decided_in_this_method": false}, "notes_on_the_results": {"notes": ["The remaining notes are on the crystal's structure and ground state.", "The magnetic order is undecided, since the lowest states are too close to rank with confidence. DFT often gives a metal weak moments that the real one lacks, so this one's may not be real."]}, "run_times": {"this_property": ["Our DFT code, r²SCAN single point with Bader charges (10 atoms, 507 k-points, spin-polarised): 42 s on 16 vCPUs (AMD EPYC)."]}}